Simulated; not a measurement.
{"formula": "ScCoGe3", "space_group": "Cmmm", "property": "optical response and colour of a metal", "method": {"name": "r²SCAN", "program": "dft", "known_error": "In our tests on 21 metals, its reflectance near 633 nm missed the measured one by 4 percentage points in the median, but by 19 to 28 in copper, TiN and AuAl₂, and in an earlier test by 38 in VN."}, "notes": ["The spectrum is that of independent particles, without local fields or spin–orbit coupling. The free electrons' damping isn't calculated, but taken as 0.1 eV. The transitions between bands are smeared by 0.1 eV, and their lifetimes, which would smooth peaks and dips, are left out.", "A reflectance is a flat surface's at normal incidence, and the colour is that of its mirror reflection in daylight. They and ε are means over polarisations. The film is free-standing and has that mean ε, and the sunlight is AM1.5G. The sphere is far smaller than the wavelength, and a value for a range is a mean over photon energy.", "The lowest plasmon is taken as the first energy at which ε₁ rises through zero with an ε₂ under 2, or under 5 if that zero is sharp. The strongest peak of energy loss can lie far higher. Over 8 eV ε₁ often grazes zero, so the plasmon can be many eV wide, and another zero could have counted. Its energy hasn't been tested against measurement.", "The remaining notes are on the crystal's structure and ground state.", "r²SCAN puts the magnetic metals Cr, Fe and Co too low in energy beside many of their compounds, so one that has been made can seem unstable, most of all where that element is among its competing phases."], "values": {"unscreened_plasma_energy_of_free_electrons_eV": 3.76, "least_unscreened_plasma_energy_over_polarisations_eV": 2.7, "polarisation_of_plasmon_and_onset": "along a", "lowest_plasmon_eV": 17.27, "interband_onset_eV": null, "reflectance_percent": {"450 nm": 48, "550 nm": 51, "633 nm": 49, "650 nm": 49}, "permittivity_at_633_nm": {"ε1": 11, "ε2": 21}, "interband_ε2": {"0.5 eV": 43, "0.75 eV": 19, "1 eV": 14, "1.25 eV": 12, "1.5 eV": 13, "2 eV": 20, "3 eV": 16, "5 eV": 13}, "colour_CIELAB": {"L*": 76, "a*": -3, "b*": 2, "C*": 4}, "sunlight_absorbed_by_an_opaque_piece_percent": 50, "daylight_through_a_10_nm_film_percent": 21, "width_of_hyperbolic_range_eV": 0.0, "absorption_of_a_small_sphere_in_water_um2_per_um3": {"400 to 700 nm": 11, "700 to 1350 nm": 6.0}, "mean_interband_ε2_from_800_to_2500_nm": 17}, "structure": {"cell": {"a": 3.98, "b": 21.318, "c": 3.948}, "sites": [["Sc", "4i", 0, 0.168, 0], ["Co", "4j", 0, 0.3885, 0.5], ["Ge", "4i", 0, 0.4421, 0], ["Ge", "4j", 0, 0.0585, 0.5], ["Ge", "4j", 0, 0.2848, 0.5]], "relaxed_in": "r²SCAN", "starting_structure": "a calculated one from the Alexandria database"}, "ground_state": {"method": "r²SCAN", "program": "dft", "energy_above_hull_meV_per_atom": 39, "magnetic_order": "none"}, "notes_on_the_results": {"notes": ["The free electrons' plasma energy is 3.76 eV (4.2 along a, 2.7 along b and 4.2 along c). The plasmon is given for light polarised along a, where the crystal conducts best. That polarisation's ε₁ first rises through zero at 1.16 eV, but with an ε₂ of 15 that is too damped to count as a plasmon. The lowest zero that is sharp, or has little loss, is the plasmon at 17.27 eV.", "Up to 8 eV, the mean ε₂ of the transitions between bands has a local peak of 22 at 2.3 eV. For light polarised along a, the ε₂ of the transitions between bands is already over 1 at 0.3 eV, the lowest energy that is looked at, so no onset is given. A clear window, in which it stays under 1 just above the plasmon, is looked for only where the plasmon lies under 5 eV.", "At 633 nm, depending on the polarisation, it reflects 47% along a, 51% along b and 49% along c, a contrast of 4 points.", "Between 0.5 and 5 eV, a small sphere of it in water absorbs with its most prominent peak at 1.12 eV, where its cross-section for each volume is 7.3 μm² per μm³ and ε is −0.94 + 12i for the polarisation that absorbs most. By 5 eV that cross-section has risen further, to 41. The sphere's plasmon needs ε₁ near −3.5 and a small ε₂.", "From 3.74 eV to 4.20 eV, ε₁ is negative for one polarisation and positive for another, and that is the widest of several such stretches. But to count as hyperbolic it has to be larger in size than ε₂ in both, and no such range is 0.05 eV wide. Within that stretch it comes nearest at 4.04 eV, where ε is 1.2 + 14i along a, −1.9 + 16i along b and 3.1 + 13i along c."]}, "run_times": {"this_property": ["r²SCAN single point with independent-particle optics (10 atoms, 336 k-points, 84-point k-mesh for the optics, 143 bands, k·p interpolation between the k-points): 1.8 min on 4 vCPUs (AMD EPYC)."]}}